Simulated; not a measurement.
{"formula": "VOF2", "space_group": "P1", "property": "infrared spectrum", "method": {"name": "r²SCAN+U (U = 1 eV on V), from the harmonic vibrations at Γ and the Born charges, with those charges from Berry phases, and with the electronic permittivity in HSE06", "program": "dft", "known_error": "In our tests of r²SCAN on 200 measured infrared and Raman lines of 41 crystals, half of the frequencies were within 1.6% and nine in ten within 7%, soft ones worst, but no intensity was compared with a measurement; none of those tests was on a magnet."}, "notes": ["In our tests HSE06's electronic permittivity was 5% below the measured one in MnO, and 7 to 25% below PBEsol+U's in four oxides.", "By symmetry, the optical modes are 69A, seen in both Raman and infrared spectra.", "Only a few kinds of bond are examined in naming a mode's motion, so it may also stretch others.", "The lines are at their harmonic, transverse frequencies. Stability away from Γ wasn't calculated. Intensities are areas, averaged over directions and for a mole of the formula as it's written. A relative one has the largest as 100. Only the main shares of the kinetic energy are given.", "The remaining notes are on the crystal's structure and ground state.", "In our tests on five chlorides and bromides, the gap in r²SCAN with a U was up to 1.5 eV too narrow. We have tested no fluoride, whose gap may be several eV too narrow.", "r²SCAN+U can choose the wrong magnetic order, or give one to a crystal that really has none."], "caution": "The crystal's structure or ground state is in some doubt; see the notes after the results.", "values": {"infrared_active_lines": 69, "strongest_line_cm-1": 816, "its_intensity_km_per_mol": 404, "total_intensity_km_per_mol": 2943, "highest_polar_longitudinal_frequency_cm-1": 1010, "lines": [{"frequency_cm-1": 93, "symmetry": "A", "relative_intensity": 0, "raman_active": true, "kinetic_energy": "F 79%, O 17%"}, {"frequency_cm-1": 96, "symmetry": "A", "relative_intensity": 1, "raman_active": true, "kinetic_energy": "F 64%, V 20%, O 16%"}, {"frequency_cm-1": 98, "symmetry": "A", "relative_intensity": 0, "raman_active": true, "kinetic_energy": "F 52%, V 28%, O 21%"}, {"frequency_cm-1": 100, "symmetry": "A", "relative_intensity": 0, "raman_active": true, "kinetic_energy": "F 52%, V 29%, O 19%"}, {"frequency_cm-1": 105, "symmetry": "A", "relative_intensity": 0, "raman_active": true, "kinetic_energy": "F 54%, V 27%, O 19%"}, {"frequency_cm-1": 107, "symmetry": "A", "relative_intensity": 0, "raman_active": true, "kinetic_energy": "F 59%, O 27%"}, {"frequency_cm-1": 127, "symmetry": "A", "relative_intensity": 0, "raman_active": true, "kinetic_energy": "F 73%, O 15%"}, {"frequency_cm-1": 136, "symmetry": "A", "relative_intensity": 0, "raman_active": true, "kinetic_energy": "F 61%, V 27%"}, {"frequency_cm-1": 137, "symmetry": "A", "relative_intensity": 0, "raman_active": true, "kinetic_energy": "F 53%, V 29%, O 18%"}, {"frequency_cm-1": 142, "symmetry": "A", "relative_intensity": 0, "raman_active": true, "kinetic_energy": "F 61%, O 25%"}, {"frequency_cm-1": 146, "symmetry": "A", "relative_intensity": 1, "raman_active": true, "kinetic_energy": "F 69%, O 19%"}, {"frequency_cm-1": 152, "symmetry": "A", "relative_intensity": 2, "raman_active": true, "kinetic_energy": "F 56%, O 26%, V 19%"}, {"frequency_cm-1": 172, "symmetry": "A", "relative_intensity": 2, "raman_active": true, "kinetic_energy": "F 70%, O 25%"}, {"frequency_cm-1": 198, "symmetry": "A", "relative_intensity": 0, "raman_active": true, "kinetic_energy": "F 79%"}, {"frequency_cm-1": 201, "symmetry": "A", "relative_intensity": 1, "raman_active": true, "kinetic_energy": "F 72%, O 18%"}, {"frequency_cm-1": 207, "symmetry": "A", "relative_intensity": 2, "raman_active": true, "kinetic_energy": "F 61%, O 21%, V 18%"}, {"frequency_cm-1": 208, "symmetry": "A", "relative_intensity": 1, "raman_active": true, "kinetic_energy": "F 79%"}, {"frequency_cm-1": 216, "symmetry": "A", "relative_intensity": 2, "raman_active": true, "kinetic_energy": "F 76%"}, {"frequency_cm-1": 217, "symmetry": "A", "relative_intensity": 6, "raman_active": true, "kinetic_energy": "F 62%, O 21%, V 17%"}, {"frequency_cm-1": 220, "symmetry": "A", "relative_intensity": 1, "raman_active": true, "kinetic_energy": "F 61%, O 26%"}, {"frequency_cm-1": 228, "symmetry": "A", "relative_intensity": 0, "raman_active": true, "kinetic_energy": "F 69%, O 23%"}, {"frequency_cm-1": 235, "symmetry": "A", "relative_intensity": 2, "raman_active": true, "kinetic_energy": "F 77%"}, {"frequency_cm-1": 237, "symmetry": "A", "relative_intensity": 1, "raman_active": true, "kinetic_energy": "F 72%, V 16%"}, {"frequency_cm-1": 244, "symmetry": "A", "relative_intensity": 4, "raman_active": true, "kinetic_energy": "F 55%, V 30%"}, {"frequency_cm-1": 250, "symmetry": "A", "relative_intensity": 4, "raman_active": true, "kinetic_energy": "F 57%, V 31%"}, {"frequency_cm-1": 261, "symmetry": "A", "relative_intensity": 6, "raman_active": true, "kinetic_energy": "F 63%, V 31%"}, {"frequency_cm-1": 263, "symmetry": "A", "relative_intensity": 8, "raman_active": true, "kinetic_energy": "F 51%, V 38%"}, {"frequency_cm-1": 270, "symmetry": "A", "relative_intensity": 4, "raman_active": true, "kinetic_energy": "F 63%, V 22%, O 15%"}, {"frequency_cm-1": 278, "symmetry": "A", "relative_intensity": 9, "raman_active": true, "kinetic_energy": "F 46%, V 36%, O 18%"}, {"frequency_cm-1": 290, "symmetry": "A", "relative_intensity": 19, "raman_active": true, "kinetic_energy": "F 55%, V 28%, O 17%"}, {"frequency_cm-1": 292, "symmetry": "A", "relative_intensity": 16, "raman_active": true, "kinetic_energy": "F 39%, V 34%, O 27%"}, {"frequency_cm-1": 304, "symmetry": "A", "relative_intensity": 16, "raman_active": true, "kinetic_energy": "V 37%, O 36%, F 27%"}, {"frequency_cm-1": 317, "symmetry": "A", "relative_intensity": 6, "raman_active": true, "kinetic_energy": "F 59%, V 21%, O 20%"}, {"frequency_cm-1": 321, "symmetry": "A", "relative_intensity": 7, "raman_active": true, "kinetic_energy": "F 42%, V 35%, O 23%"}, {"frequency_cm-1": 324, "symmetry": "A", "relative_intensity": 9, "raman_active": true, "kinetic_energy": "O 44%, V 28%, F 28%"}, {"frequency_cm-1": 330, "symmetry": "A", "relative_intensity": 9, "raman_active": true, "kinetic_energy": "F 46%, V 30%, O 24%"}, {"frequency_cm-1": 344, "symmetry": "A", "relative_intensity": 1, "raman_active": true, "kinetic_energy": "F 42%, O 35%, V 23%"}, {"frequency_cm-1": 345, "symmetry": "A", "relative_intensity": 0, "raman_active": true, "kinetic_energy": "F 37%, O 35%, V 27%"}, {"frequency_cm-1": 355, "symmetry": "A", "relative_intensity": 1, "raman_active": true, "kinetic_energy": "V 37%, F 37%, O 26%"}, {"frequency_cm-1": 358, "symmetry": "A", "relative_intensity": 1, "raman_active": true, "kinetic_energy": "O 38%, V 31%, F 31%"}, {"frequency_cm-1": 367, "symmetry": "A", "relative_intensity": 7, "raman_active": true, "kinetic_energy": "O 40%, V 30%, F 30%"}, {"frequency_cm-1": 368, "symmetry": "A", "relative_intensity": 2, "raman_active": true, "kinetic_energy": "O 42%, V 31%, F 26%"}, {"frequency_cm-1": 374, "symmetry": "A", "relative_intensity": 5, "raman_active": true, "kinetic_energy": "O 36%, V 33%, F 31%"}, {"frequency_cm-1": 380, "symmetry": "A", "relative_intensity": 0, "raman_active": true, "kinetic_energy": "O 37%, F 31%, V 31%"}, {"frequency_cm-1": 385, "symmetry": "A", "relative_intensity": 9, "raman_active": true, "kinetic_energy": "V 46%, O 32%, F 22%"}, {"frequency_cm-1": 388, "symmetry": "A", "relative_intensity": 1, "raman_active": true, "kinetic_energy": "O 45%, V 31%, F 24%"}, {"frequency_cm-1": 402, "symmetry": "A", "relative_intensity": 0, "raman_active": true, "kinetic_energy": "V 54%, O 24%, F 22%"}, {"frequency_cm-1": 407, "symmetry": "A", "relative_intensity": 14, "raman_active": true, "kinetic_energy": "V 54%, O 29%, F 16%"}, {"frequency_cm-1": 410, "symmetry": "A", "relative_intensity": 9, "raman_active": true, "kinetic_energy": "V 50%, O 30%, F 20%"}, {"frequency_cm-1": 418, "symmetry": "A", "relative_intensity": 4, "raman_active": true, "kinetic_energy": "V 58%, O 26%, F 16%"}, {"frequency_cm-1": 429, "symmetry": "A", "relative_intensity": 5, "raman_active": true, "kinetic_energy": "O 67%, V 18%, F 15%"}, {"frequency_cm-1": 474, "symmetry": "A", "relative_intensity": 42, "raman_active": true, "kinetic_energy": "F 77%, V 17%"}, {"frequency_cm-1": 484, "symmetry": "A", "relative_intensity": 38, "raman_active": true, "kinetic_energy": "F 73%, V 18%"}, {"frequency_cm-1": 490, "symmetry": "A", "relative_intensity": 23, "raman_active": true, "kinetic_energy": "F 76%, V 17%"}, {"frequency_cm-1": 494, "symmetry": "A", "relative_intensity": 13, "raman_active": true, "kinetic_energy": "F 85%"}, {"frequency_cm-1": 497, "symmetry": "A", "relative_intensity": 40, "raman_active": true, "kinetic_energy": "F 82%"}, {"frequency_cm-1": 507, "symmetry": "A", "relative_intensity": 15, "raman_active": true, "kinetic_energy": "F 76%, V 18%"}, {"frequency_cm-1": 513, "symmetry": "A", "relative_intensity": 23, "raman_active": true, "kinetic_energy": "F 80%, V 18%"}, {"frequency_cm-1": 549, "symmetry": "A", "relative_intensity": 36, "raman_active": true, "kinetic_energy": "F 77%, V 20%"}, {"frequency_cm-1": 564, "symmetry": "A", "relative_intensity": 15, "raman_active": true, "kinetic_energy": "F 88%"}, {"frequency_cm-1": 567, "symmetry": "A", "relative_intensity": 16, "raman_active": true, "kinetic_energy": "F 76%, V 22%"}, {"frequency_cm-1": 576, "symmetry": "A", "relative_intensity": 49, "raman_active": true, "kinetic_energy": "F 71%, V 26%"}, {"frequency_cm-1": 590, "symmetry": "A", "relative_intensity": 17, "raman_active": true, "kinetic_energy": "F 74%, V 21%"}, {"frequency_cm-1": 816, "symmetry": "A", "relative_intensity": 100, "raman_active": true, "kinetic_energy": "O 77%, V 22%", "motion": "stretches V–O"}, {"frequency_cm-1": 858, "symmetry": "A", "relative_intensity": 6, "raman_active": true, "kinetic_energy": "O 77%, V 21%", "motion": "stretches V–O"}, {"frequency_cm-1": 873, "symmetry": "A", "relative_intensity": 26, "raman_active": true, "kinetic_energy": "O 77%, V 19%", "motion": "stretches V–O"}, {"frequency_cm-1": 879, "symmetry": "A", "relative_intensity": 4, "raman_active": true, "kinetic_energy": "O 77%, V 22%", "motion": "stretches V–O"}, {"frequency_cm-1": 955, "symmetry": "A", "relative_intensity": 38, "raman_active": true, "kinetic_energy": "O 73%, V 24%", "motion": "stretches V–O"}, {"frequency_cm-1": 964, "symmetry": "A", "relative_intensity": 20, "raman_active": true, "kinetic_energy": "O 80%, V 17%", "motion": "stretches V–O"}]}, "structure": {"cell": {"a": 5.136, "b": 5.128, "c": 13.11, "alpha": 90.09, "beta": 90.34, "gamma": 119.9}, "sites": [["V", "1a", 0, 0, 0], ["V", "1a", 0.0142, -0.0019, 0.4939], ["V", "1a", 0.3268, 0.7071, 0.3278], ["V", "1a", 0.3669, 0.6686, 0.8375], ["V", "1a", 0.628, 0.327, 0.1631], ["V", "1a", 0.7344, 0.3616, 0.6661], ["O", "1a", -0.0092, 0.5724, 0.7501], ["O", "1a", 0.0774, 0.7757, 0.4196], ["O", "1a", 0.3488, 0.2581, 0.0862], ["O", "1a", 0.411, -0.0044, 0.2524], ["O", "1a", 0.6521, 0.7494, 0.914], ["O", "1a", 0.9156, 0.2686, 0.5856], ["F", "1a", 0.0665, 0.3317, 0.9157], ["F", "1a", 0.2543, 0.9297, 0.9134], ["F", "1a", 0.2509, 0.3582, 0.4174], ["F", "1a", 0.3376, 0.106, 0.5858], ["F", "1a", 0.4108, 0.4056, 0.7472], ["F", "1a", 0.5805, -0.0019, 0.7422], ["F", "1a", 0.5965, 0.5976, 0.2565], ["F", "1a", 0.6553, 0.9356, 0.4223], ["F", "1a", 0.7469, 0.0758, 0.0867], ["F", "1a", 0.7469, 0.6807, 0.5886], ["F", "1a", 0.9349, 0.6725, 0.0865], ["F", "1a", 0.9933, 0.4112, 0.2503]], "relaxed_in": "r²SCAN+U (U = 1 eV on V)", "starting_structure": "a calculated one from the Materials Project"}, "ground_state": {"method": "r²SCAN+U", "program": "dft", "energy_above_hull_meV_per_atom": 26, "magnetic_order": "ferromagnetic", "kind_of_order_is_decided_in_this_method": false}, "notes_on_the_results": {"notes": ["The Born charges, as means over directions and each element's atoms, are 4.28 for V, −1.47 for O and −1.40 for F. A line's dipole needn't follow from the mean Born charges, since their principal values run from 1.10 to 6.84 for V, from −4.74 to −0.51 for O and from −3.54 to −0.30 for F.", "The remaining notes are on the crystal's structure and ground state.", "The crystal lies 26 meV per atom above another structure of this formula, one from our own calculations in space group Cc.", "The magnetic order is undecided, since the lowest states are too close to rank with confidence."]}, "run_times": {"this_property": ["r²SCAN+U finite-difference Γ-point phonons with their ground state (24 atoms, 72 k-points, spin-polarised): 3.3 h on 16 vCPUs (Intel Xeon).", "r²SCAN+U single point with Berry-phase polarisation, 145 runs (24 atoms, 192 k-points, spin-polarised): 61 s to 6.5 min each on 16 vCPUs, summing to 4.7 h.", "HSE06 single point (24 atoms, 40 k-points, spin-polarised): 33 min on 16 vCPUs (Intel Xeon).", "HSE06 DFPT permittivity and Born charges with their ground state (24 atoms, 40 k-points, further k-points of its own for the field's response, spin-polarised): 16 min on 32 vCPUs (Intel Xeon).", "Together these used 146 vCPU-hours."]}}